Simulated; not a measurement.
{"formula": "MnCu3Au12", "space_group": "P4/mmm", "property": "electric field gradients and quadrupole couplings", "method": {"name": "r²SCAN", "program": "dft", "known_error": "In our tests on 74 crystals, none a known magnet or with a U, 83 quadrupole couplings lay typically 10% from the measured ones, but small ones can be far off, and in four salts with nearly degenerate d orbitals Fe's Mössbauer splittings were mostly 1.6 to 3 times too large."}, "notes": ["The gradients are for atoms at rest. Vzz is the tensor's principal value of largest size. A coupling is the size of eQVzz/h, for the isotope's tabulated quadrupole moment Q (Stone, IAEA, INDC(NDS)-0833, 2021). A site's number counts its element's sites in the structure's order. The gradients are calculated with harder PAW data than usual, which can change the gradients at elements other than Au by about a tenth.", "Spin–orbit coupling is left out, which can move the gradients at and beside Au. In our tests it moved some heavy elements' by next to nothing, and Bi's in Bi₂Se₃ by over half.", "The remaining notes are on the crystal's structure and ground state.", "r²SCAN can give a metal moments that are too large, or that the real one lacks, and can choose the wrong order."], "caution": "Some of these results are doubtful; see the notes after them.", "structure": {"cell": {"a": 4.039, "c": 16.034}, "sites": [["Mn", "1a", 0, 0, 0], ["Cu", "1b", 0, 0, 0.5], ["Cu", "2g", 0, 0, 0.2538], ["Au", "1c", 0.5, 0.5, 0], ["Au", "1d", 0.5, 0.5, 0.5], ["Au", "2h", 0.5, 0.5, 0.2524], ["Au", "4i", 0, 0.5, 0.1281], ["Au", "4i", 0, 0.5, 0.3764]], "relaxed_in": "r²SCAN", "starting_structure": "a calculated one from the Alexandria database"}, "values": {"sites": {"Mn": {"Vzz_1e21_V_per_m2": null}, "Cu1": {"Vzz_1e21_V_per_m2": null}, "Cu2": {"Vzz_1e21_V_per_m2": 0.16, "asymmetry": 0.52, "isotope": "63Cu", "quadrupole_coupling_size_MHz": 0.857, "highest_NQR_line_MHz": 0.447}}}, "ground_state": {"method": "r²SCAN", "program": "dft", "energy_above_hull_meV_per_atom": 24, "magnetic_order": "antiferromagnetic"}, "notes_on_the_results": {"notes": ["In 10²¹ V/m², Vzz comes out as −0.18 (asymmetry 0.99) at Mn and −0.08 (asymmetry 0.02) at Cu1. That isn't given as a value, since it changes much with the k-points.", "At Au1, a coarser mesh of k-points changes the gradient by 18%.", "At Au4, a coarser mesh of k-points changes the gradient by 9%.", "At Au5, a coarser mesh of k-points changes the gradient by 11%.", "By Löwdin's projections, Au1's d orbitals hold 9.73 electrons, and dxy + dx²−y² − (dxz + dyz)/2 − dz² is 0.00, with z along the axis of Vzz; Au4's d orbitals hold 9.75 electrons, and dxy + dx²−y² − (dxz + dyz)/2 − dz² is +0.01, with z along the axis of Vzz; Au5's d orbitals hold 9.76 electrons, and dxy + dx²−y² − (dxz + dyz)/2 − dz² is +0.02, with z along the axis of Vzz. These counts move charge from anions to cations, so they compare only between sites with like neighbours, and to about 0.03 electron. A positive imbalance makes Vzz more positive, but uneven p orbitals, which aren't counted, often outweigh it.", "At Cu2, a coarser mesh of k-points may change the gradient by up to a quarter, or by 0.04 × 10²¹ V/m² where it is small.", "The gradients are those of the magnetic state, whose order, uneven filling of the orbitals or slight distortion can give a site a gradient or an asymmetry that the structure's symmetry forbids. Where it makes a site's atoms differ, the largest is given. Vzz runs from −6.51 to −6.24 at Au5. An NQR line leaves out the hyperfine field of that order, which would split it.", "Where the asymmetry is near 1, Vzz's sign and axis say little.", "The remaining notes are on the crystal's structure and ground state.", "In its magnetic order, a distortion strains the crystal by up to 0.6%, which is averaged out in the structure that is given."]}, "run_times": {"this_property": ["r²SCAN single point with electric field gradients, 2 runs (32 atoms, spin-polarised, 800 eV cutoff): 7.2 min (96 k-points) and 17 min (200 k-points) on 16 vCPUs.", "r²SCAN single point (32 atoms, 288 k-points, spin-polarised): 6.4 min on 16 vCPUs (Intel Xeon).", "Together these used 8.2 vCPU-hours."]}}